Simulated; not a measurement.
{"formula": "Cr3CP", "space_group": "Cmcm", "property": "altermagnetism and spin splitting", "method": {"name": "r²SCAN", "program": "dft", "known_error": "Its classing of a given order agreed with a second analysis for all 137 antiferromagnets in our tests, so it is as sure as the calculated order and structure."}, "notes": ["The remaining notes are on the crystal's structure and ground state.", "r²SCAN puts the magnetic metals Cr, Fe and Co too low in energy beside many of their compounds, so one that has been made can seem unstable, most of all where that element is among its competing phases.", "r²SCAN can give a metal moments that are too large, or that the real one lacks, and can choose the wrong order."], "caution": "The crystal's structure or ground state is in some doubt; see the notes after the results.", "values": {"is_altermagnet": false, "largest_spin_moment_within_a_sphere_μB": 2.25}, "structure": {"cell": {"a": 2.996, "b": 10.326, "c": 7.293}, "sites": [["Cr", "4c", 0, 0.0546, 0.25], ["Cr", "8f", 0, 0.3648, 0.0608], ["C", "4a", 0, 0, 0], ["P", "4c", 0, 0.7335, 0.25]], "relaxed_in": "r²SCAN", "starting_structure": "a calculated one from the Materials Project"}, "ground_state": {"method": "r²SCAN", "program": "dft", "energy_above_hull_meV_per_atom": 9, "magnetic_order": "antiferromagnetic"}, "notes_on_the_results": {"notes": ["In the calculated order, spins are opposed in all of the Cr2–Cr2 pairs at 2.76 Å and in half of the Cr1–Cr2 pairs at 2.83 Å. An element's sites are numbered as they come in the structure. The real crystal's pattern can be another.", "It isn't an altermagnet, since a translation takes one spin's atoms to the other's, which makes the two spins' bands the same at every k-point. None of the orders that were searched is one.", "The remaining notes are on the crystal's structure and ground state.", "In its magnetic order, a distortion strains the crystal by up to 0.8% and shifts atoms by up to 0.04 Å, which is averaged out in the structure that is given."]}}